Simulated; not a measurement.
{"formula": "C", "space_group": "Fd-3m", "property": "point defect", "of": {"defect": "interstitial C"}, "method": {"name": "r²SCAN supercell at one k-point, searched from several starting structures in PBEsol, corrected for its size, and set against HSE06's band edges, with the energies of the states that are stable or nearly so from a larger supercell of 280 atoms", "program": "VASP 6.6.1, with our DFT code for the band edges and the permittivity, and pydefect 0.10.1 for the correction", "known_error": "This sort of defect wasn't checked systematically, but donors' levels deeper than 0.1 eV were 0.4 eV from measured ones on average, and anion vacancies' 0.6 eV; formation energies were 0.5 eV off for Schottky and Frenkel pairs, nearly all in halides, and a like calculation of neutral oxygen vacancies was 0.8 eV off; those tests had no larger supercell."}, "notes": ["The remaining notes are on the crystal's structure and ground state.", "A real form can lie above another if it is made at high pressure or temperature. DFT can also misrank two forms, as r²SCAN puts rutile above anatase, and hcp Co above bcc.", "The gap in r²SCAN is typically 20 to 30% too narrow, by our tests."], "caution": "Some of these results are doubtful; see the notes after them.", "structure": {"origin_choice": 2, "cell": {"a": 3.56}, "sites": [["C", "8a", 0.125, 0.125, 0.125]], "relaxed_in": "r²SCAN", "starting_structure": "a measured one from the Crystallography Open Database"}, "values": {"host_band_gap_eV": 5.3, "stable_charges": [1, 0, -1, -2], "transition_levels": [{"charges": "+1/0", "above_valence_band_eV": 1.9, "below_conduction_band_eV": 3.4}, {"charges": "0/-1", "above_valence_band_eV": 3.46, "below_conduction_band_eV": 1.85}, {"charges": "-1/-2", "above_valence_band_eV": 5.25, "below_conduction_band_eV": 0.06}], "formation_energy_with_fermi_level_at_valence_band_top_eV": {"+2": 10.47, "+1": 10.29, "0": 12.19, "-1": 15.65, "-2": 20.89}, "formation_energy_with_fermi_level_in_mid_gap_eV": 12.19, "growth_for_these_energies": {"favours_the_defect": "most", "chemical_potentials_from_elements_at_0_K_eV": {"C": 0.0}, "in_equilibrium_with": ["elemental C"]}, "unpaired_electrons": {"+1": 1, "0": 0, "-1": 1, "-2": 0}, "capture_of_a_carrier": {"charge_before": 1, "captures": "electron", "zero_phonon_line_eV": 3.4, "relaxation_energy_eV": 0.19, "mean_phonon_energy_meV": 108, "huang_rhys_factor": 1.8, "classical_barrier_to_nonradiative_capture_eV": 13.41, "emission_peak_if_radiative_eV": 3.21, "emission_width_at_300_K_eV": 0.34}}, "ground_state": {"method": "r²SCAN", "program": "our DFT code", "energy_above_hull_meV_per_atom": 113, "magnetic_order": "none"}, "notes_on_the_results": {"notes": ["Charges from +4 to −2 were calculated, in a supercell of 128 atoms whose images lie 10.1 Å apart. There, at one mean-value k-point, away from Γ, VASP relaxed 21 defect structures with PBEsol, and then, with r²SCAN, the best at each charge that the defect held. A relaxation stops, often at its first step in the second functional, once it is predicted to gain under 4 meV more in the first or 8 meV in the second, and that gain is counted. One that runs out of steps may have up to 50 meV left. The size correction (after Kumagai and Oba) uses a static permittivity of 5.8.", "Aligned by the mean electrostatic potential, HSE06's valence-band top lies 0.60 eV below r²SCAN's, and its conduction-band bottom 0.38 eV above r²SCAN's, whose gap is 4.32 eV with the supercell's settings. Unless it is said below, a deep level stays put while those edges move, so its depth changes by that edge's shift.", "With r²SCAN, VASP also relaxed the states that are stable or nearly so in a larger supercell, of 280 atoms whose images lie 12.8 Å apart, and corrected them likewise. That changed their energies by −0.19 eV at +2, −0.17 eV at +1, −0.25 eV at 0, −0.50 eV at −1 and −0.78 eV at −2. The results include those changes, while the structures, the relaxation that follows a capture and any other state's energy are the first cell's. Counting from the valence-band top, the first cell alone gave (+1/0) at 1.98 eV; (0/−1) at 3.71 eV. A still larger cell might move (0/−1) and the formation energy by up to as much again, either way.", "At a charge of +1, with one unpaired electron and 74% of the atoms' spin on two C, it has 3 C at 1.28 to 1.40 Å. At a charge of 0, it has 3 C at 1.27 to 1.40 Å. At a charge of −1, with one unpaired electron and 70% of the atoms' spin on two C, it has 3 C at 1.29 to 1.40 Å. At a charge of −2, it has 3 C at 1.29 to 1.39 Å.", "At a charge of +2 it or the atoms near it can rearrange, but the best such structure that was found misses being stable by 0.18 eV where it comes nearest: it has 3 C at 1.28 to 1.40 Å.", "These energies put the crystal 113 meV per atom above its competing phases of other formulas, so it is taken as level with them, which narrows the chemical potentials' range or fixes them.", "At a charge of +1 the defect can capture an electron from the conduction-band bottom, which frees 3.40 eV. The atoms then move, by 0.5 amu^½ Å in mass-weighted distance, and give 0.19 eV to phonons, so the emission peaks at 3.21 eV. By the forces that set off that motion, the phonons' mean energy is 108 meV, and so the Huang–Rhys factor is 1.8. That makes the band 0.34 eV wide at half its height in the cold, and 0.34 eV at 300 K. The two states' parabolas cross 13.4 eV up, which is the classical barrier to capture without light. Any error in HSE06's gap passes into these energies. Stiff modes rule the phonons' mean energy, so the Huang–Rhys factor is a lower bound. In our tests in GaN, this method's emission peaks were 0.15 to 0.9 eV too low.", "That near the conduction-band bottom, and at so high a charge, (−1/−2) may not lie in the gap at all, given the error of the correction for the cell's size.", "The size correction reaches 1.7 eV in the first supercell, so the energy at a charge of +2 is less sure. The level (−1/−2) lies inside r²SCAN's own conduction band, and would leave the gap if it moved with that edge to HSE06's. Each charge's spin was chosen in PBEsol, at a k-point that splits degenerate levels, so a higher one may be the true one. At a charge of −1 and −2 the larger supercell changed the energy by far more than is usual, so the two cells may have relaxed to different structures, and the energies and levels there are less sure. Only the nearest neighbours are listed, so longer bonds may be left out. HSE06 often makes so wide a gap too narrow, by a few tenths of an eV or, in the widest, by over 2 eV, so levels may lie further from one edge or both than is given, and one just inside the true gap may be missed. The edges' error also passes into the formation energies of charged states, and of those with a shallow or localised carrier.", "The remaining notes are on the crystal's structure and ground state.", "Another structure of this formula, a measured one (COD 1200018) in space group R-3m, whose strongest bonds, judged by their lengths, form layers, lies 113 meV per atom below the crystal."]}, "run_times": {"this_property": ["Our DFT code, r²SCAN single point (2 atoms, 9×9×9 k-mesh): 3 s on 4 vCPUs (AMD EPYC).", "Our DFT code, HSE06 single point with band energies (2 atoms, 432 k-points, bands at 2 k-points): 3 s on 16 vCPUs (Intel Xeon).", "Our DFT code, r²SCAN single point with band energies (2 atoms, 12×12×12 k-mesh, bands at 4 k-points): 2 s on 4 vCPUs (AMD EPYC).", "Our DFT code, r²SCAN DFPT Γ-point phonons, permittivity and Born charges with their ground state (2 atoms, 9×9×9 k-mesh, 9×9×9 k-mesh for the density and further k-points of its own for the field's response): 4 s on 4 vCPUs (AMD EPYC).", "pydefect, finite-size charge corrections, 26 runs: 1 to 4 s each on 4 vCPUs (AMD EPYC), summing to 57 s.", "Its runs, timed or not, include those on the perfect crystal, and any on an element, but not those behind its hull of competing phases."]}}